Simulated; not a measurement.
{"material": "amorphous Al₆₄Ti₁₉Si₁₁Zn₆ oxide", "family": "silicate glasses and oxynitrides", "design": {"base": "Al", "second": "Ti", "second_percent": 19, "third": "Zn", "third_percent": 6, "fourth": "Si", "fourth_percent": 11, "nitrogen": 0}, "nominal_atomic_percent": {"Al": 24.43, "O": 61.83, "Si": 4.2, "Ti": 7.25, "Zn": 2.29}, "method": "One cell of this glass, which learned potentials quenched from the melt and DFT then relaxed. One cell's values scatter about the glass's. Springs kept the hot anions from pairing. So fast a quench leaves more disorder than a real glass has, and the composition may really crystallise or unmix. VASP then calculated the cells in r²SCAN+rVV10 at one k-point, without spin. A cell counts as relaxed if no force is over 0.15 eV/Å. A learned potential proposes how the ions follow a strain or a field, and directions in which it slides are pinned. That can leave one cell's modulus a fifth too high. The moduli are Voigt's averages, an upper bound. Neighbours are counted within 1.32 times the cation's usual distance to its three nearest anions, and their means are over the cations. The mean bond length averages each kind of bond's median. The formation energy is from the elements' crystals and molecules, whose runs had their own cutoff and k-meshes, with no correction. The electrons' responses are plain r²SCAN's. The spectrum is of independent electrons on a finer mesh, with the empty bands raised by HSE06's shift. Tauc's line is fitted where α is 30,000 to 200,000 per cm, and no gap is given where it ends well below the cells' lowest transitions. The index is at 633 nm, from ε∞ in a finite field, with that spectrum's dispersion.", "check_against_measurements": {"summary": "Against measurements on dense films and bulk glasses of oxides and oxynitrides, this method's mean error, and its root-mean-square error in a change, were: density 1% low and 5% (45 cases); Young's modulus 18% low and 21% (29 cases); index 1% high and 3% (34 cases); dielectric constant κ 3% low and 37% (76 cases); Tauc gap 13% low and 23% (31 cases, and 1 with no value). Over amorphous materials of all sorts, they were 1% high and 2% for 50 bond lengths, and 1% high and 13% for 53 coordination numbers. No formation energy or thermal conductivity was compared.", "properties": {"density": {"bar": "met", "least_change_taken_as_resolved": "12%"}, "Young's modulus": {"bar": "missed, with an error in a change of 21% (23% among films), against a bar of 11% and 64% for predicting no change", "least_change_taken_as_resolved": "26%"}, "refractive index": {"bar": "missed, with an error in a change of 4.1% among films, against a bar of 3.5% and 19% for predicting no change", "least_change_taken_as_resolved": "7%"}, "dielectric constant κ": {"bar": "missed, with an error in a change of 37% (45% among films), against a bar of 15% and 90% for predicting no change", "least_change_taken_as_resolved": "45%"}, "Tauc gap": {"bar": "missed, with an error in a change of 23%, against a bar of 9% and 39% for predicting no change", "least_change_taken_as_resolved": "26%"}, "mean bond length": {"bar": "missed, with an error in a change of 2.7% among films, against a bar of 2% and 22% for predicting no change", "least_change_taken_as_resolved": "4%"}, "mean coordination number": {"bar": "missed, with an error in a change of 13% (15% among films), against a bar of 10% and 69% for predicting no change", "least_change_taken_as_resolved": "17%"}}}, "atoms_in_the_cell": {"Al": 24, "O": 60, "Si": 4, "Ti": 7, "Zn": 2}, "density_g_per_cm3": 3.385, "youngs_modulus_gpa": 153.381, "mean_coordination": 4.73, "mean_bond_length_angstrom": 1.828, "formation_energy_ev_per_atom": -3.145, "static_dielectric_constant": 9.855, "refractive_index": 1.808, "tauc_gap_ev": 4.499, "bulk_modulus_gpa": 122.148, "shear_modulus_gpa": 59.417, "electronic_dielectric_constant": 3.186, "hse06_gap_between_levels_at_gamma_ev": 4.423, "failures": [], "structure_from_the_learned_potential": {"cubic_cell_side_angstrom": 10.247, "positions_angstrom": {"Al": [[8.092, 5.674, 7.298], [10.045, 3.786, 8.808], [2.824, 1.21, 9.001], [4.086, 2.258, 1.424], [7.113, 3.811, 9.561], [6.774, 3.342, 2.563], [7.841, 5.962, 4.294], [9.626, 3.64, 5.467], [8.151, 8.78, 0.337], [8.929, 8.652, 7.564], [10.187, 0.582, 8.75], [4.416, 5.921, 3.645], [6.622, 0.077, 2.238], [0.1, 6.874, 5.686], [5.016, 7.81, 1.02], [5.049, 5.08, 0.633], [3.837, 0.794, 3.544], [1.92, 4.692, 7.121], [4.499, 3.481, 5.227], [5.061, 5.38, 6.956], [3.165, 6.824, 8.997], [4.906, 2.803, 8.436], [6.076, 8.083, 8.218], [1.214, 2.439, 3.045]], "O": [[5.207, 3.619, 1.701], [0.998, 6.115, 2.228], [7.884, 0.233, 0.884], [8.315, 4.933, 5.673], [3.458, 5.627, 7.66], [3.752, 2.333, 9.977], [6.615, 2.137, 8.863], [7.711, 4.908, 2.886], [8.112, 8.798, 6.019], [0.354, 9.345, 7.696], [6.099, 3.084, 4.27], [6.681, 7.259, 4.323], [2.396, 10.1, 9.947], [3.362, 5.538, 0.201], [2.855, 3.494, 6.212], [1.62, 7.222, 10.011], [6.668, 9.913, 4.099], [1.283, 8.874, 2.483], [5.049, 0.913, 2.191], [9.714, 2.159, 9.622], [9.819, 4.857, 0.235], [4.86, 7.483, 9.486], [5.018, 5.375, 5.184], [6.438, 8.735, 1.342], [7.819, 8.145, 8.933], [2.779, 1.729, 2.506], [10.217, 1.592, 2.169], [8.805, 7.412, 1.325], [2.952, 6.928, 3.704], [5.317, 3.628, 6.89], [6.955, 5.565, 0.272], [3.974, 1.472, 7.718], [9.395, 6.786, 4.227], [10.003, 9.566, 10.201], [1.068, 8.267, 5.527], [3.366, 4.395, 3.717], [5.556, 8.583, 6.347], [1.316, 5.604, 5.598], [7.77, 3.296, 0.917], [6.458, 6.363, 7.482], [1.706, 3.821, 1.776], [5.413, 4.26, 9.321], [7.507, 1.688, 2.801], [3.557, 9.41, 3.935], [6.52, 1.027, 6.468], [3.455, 8.424, 1.509], [8.516, 0.311, 8.082], [8.695, 2.174, 5.279], [1.302, 1.662, 4.723], [2.683, 8.025, 7.781], [5.094, 6.291, 2.027], [5.957, 9.863, 8.554], [8.34, 4.345, 8.416], [0.343, 3.848, 3.954], [9.409, 6.869, 7.201], [0.238, 3.698, 6.991], [4.064, 1.666, 5.037], [1.363, 1.496, 8.043], [1.42, 4.55, 8.912], [2.626, 10.119, 6.373]], "Si": [[6.746, 8.622, 5.194], [6.955, 0.762, 8.033], [1.728, 8.877, 6.854], [2.788, 8.389, 3.001]], "Ti": [[1.55, 5.152, 0.601], [1.442, 8.861, 0.485], [8.904, 1.749, 1.08], [7.146, 1.605, 4.789], [8.452, 5.573, 1.202], [1.681, 5.159, 3.674], [2.232, 1.729, 6.193]], "Zn": [[4.603, 0.026, 6.521], [10.095, 7.68, 2.752]]}}, "structure_relaxed_by_dft": {"cubic_cell_side_angstrom": 10.235, "positions_angstrom": {"Al": [[8.082, 5.664, 7.289], [10.034, 3.779, 8.792], [2.821, 1.211, 8.995], [4.077, 2.259, 1.425], [7.108, 3.806, 9.549], [6.769, 3.338, 2.559], [7.821, 5.943, 4.29], [9.611, 3.629, 5.461], [8.138, 8.771, 0.338], [8.918, 8.644, 7.554], [10.175, 0.579, 8.744], [4.407, 5.904, 3.636], [6.618, 0.082, 2.234], [0.104, 6.865, 5.681], [5.016, 7.805, 1.02], [5.038, 5.076, 0.631], [3.841, 0.793, 3.54], [1.919, 4.689, 7.109], [4.5, 3.475, 5.225], [5.06, 5.374, 6.946], [3.161, 6.812, 8.986], [4.898, 2.809, 8.429], [6.071, 8.069, 8.213], [1.21, 2.433, 3.038]], "O": [[5.203, 3.614, 1.699], [0.989, 6.105, 2.228], [7.864, 0.237, 0.866], [8.294, 4.913, 5.669], [3.458, 5.617, 7.65], [3.742, 2.344, 9.966], [6.604, 2.137, 8.86], [7.699, 4.897, 2.882], [8.109, 8.789, 6.009], [0.352, 9.336, 7.677], [6.093, 3.08, 4.263], [6.677, 7.252, 4.309], [2.404, 10.076, 9.928], [3.354, 5.535, 0.198], [2.849, 3.488, 6.199], [1.612, 7.213, 10.001], [6.657, 9.902, 4.091], [1.28, 8.86, 2.481], [5.043, 0.914, 2.18], [9.696, 2.16, 9.611], [9.808, 4.859, 0.227], [4.854, 7.472, 9.48], [5.021, 5.368, 5.174], [6.442, 8.719, 1.354], [7.812, 8.135, 8.923], [2.774, 1.722, 2.506], [10.206, 1.581, 2.161], [8.805, 7.41, 1.325], [2.946, 6.912, 3.692], [5.312, 3.624, 6.883], [6.953, 5.576, 0.277], [3.969, 1.477, 7.71], [9.38, 6.756, 4.228], [9.994, 9.558, 10.188], [1.07, 8.259, 5.505], [3.357, 4.382, 3.715], [5.554, 8.57, 6.343], [1.319, 5.597, 5.593], [7.762, 3.298, 0.915], [6.454, 6.358, 7.473], [1.698, 3.817, 1.777], [5.412, 4.263, 9.314], [7.501, 1.686, 2.792], [3.568, 9.396, 3.933], [6.509, 1.029, 6.463], [3.454, 8.411, 1.505], [8.507, 0.308, 8.073], [8.691, 2.16, 5.272], [1.299, 1.663, 4.717], [2.672, 8.008, 7.77], [5.084, 6.284, 2.021], [5.946, 9.845, 8.553], [8.332, 4.339, 8.404], [0.332, 3.843, 3.948], [9.402, 6.857, 7.193], [0.238, 3.695, 6.981], [4.063, 1.666, 5.032], [1.357, 1.496, 8.041], [1.422, 4.549, 8.899], [2.628, 10.112, 6.363]], "Si": [[6.741, 8.614, 5.185], [6.944, 0.761, 8.031], [1.726, 8.866, 6.837], [2.788, 8.38, 2.999]], "Ti": [[1.541, 5.152, 0.592], [1.439, 8.85, 0.486], [8.886, 1.747, 1.075], [7.134, 1.602, 4.789], [8.446, 5.576, 1.204], [1.674, 5.153, 3.668], [2.223, 1.73, 6.19]], "Zn": [[4.599, 0.022, 6.519], [10.071, 7.682, 2.767]]}}, "run_times": ["melt and quench on the learned potential PET-MAD-S 1.6 (with VASP's single points, to correct its pressure), 6 runs (97 to 100 atoms): 6,785 to 7,317 s each on 4 vCPUs (AMD EPYC, Intel Xeon).", "r²SCAN+rVV10 relaxation in VASP, 6 runs (97 to 100 atoms): 503 to 920 s each on 16 vCPUs (AMD EPYC, Intel Xeon).", "r²SCAN response to a field in VASP, 4 runs (97 to 100 atoms): 814 to 1,501 s each on 16 vCPUs (AMD EPYC, Intel Xeon).", "r²SCAN+rVV10 force constants in VASP, 4 runs (97 to 100 atoms): 761 to 1,165 s each on 16 vCPUs (AMD EPYC, Intel Xeon).", "r²SCAN+rVV10 elastic constants in VASP, 6 runs (97 to 100 atoms): 1,253 to 1,885 s each on 16 vCPUs (AMD EPYC, Intel Xeon).", "HSE06 levels in VASP, 4 runs (97 to 100 atoms): 130 to 229 s each on 16 vCPUs (AMD EPYC, Intel Xeon).", "r²SCAN optical spectrum in VASP, 4 runs (97 to 100 atoms): 335 to 589 s each on 16 vCPUs (AMD EPYC, Intel Xeon)."]}